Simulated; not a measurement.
{"material": "amorphous Hf₀.₇Ta₀.₃O₂.₁₅ on Ge", "family": "amorphous insulators on silicon, germanium and other cubic channels", "design": {"channel": "Ge", "host": "Hf", "guest": "Ta", "share": 0.3, "nitrogen": 0}, "what": "one cell of amorphous Hf₀.₇Ta₀.₃O₂.₁₅", "formula": "Hf23Ta10O71", "method": "Quenched from the melt with the learned potential PET-MAD, which also gave the vibrations, and relaxed with its cell in r²SCAN (our DFT code). The gap with vibrations is from one snapshot, so its difference from the gap at rest is noisy. A gap is at Γ. It passes over one filled level for every 20 anions, and up to as many empty ones that are spread over fewer than ten atoms. The optical permittivity is from r²SCAN in VASP.", "check_against_measurements": {"summary": "This method failed its check, against internal photoemission from one group on 12 channels and photoemission from seven groups on silicon. Between channels, a change in the insulator's conduction edge over the channel's valence edge was 0.68 eV off (root mean square), where 0.5 was allowed and predicting no change gives 0.70. A change of insulator was 0.69 eV off for electrons, against 0.64, and 0.87 for holes, against 0.92. Without silica, both were about twice as far off as predicting no change. Against internal photoemission, the conduction edges of insulators other than silica lay 0.5 eV too low on silicon, on average, and 0.5 eV too high on germanium. Barriers for holes were 0.7 eV too high on average, and Al₂O₃'s and HfO₂'s on silicon 0.9 to 2.3 eV too high. Nine of the alloy channels weren't compared, SiGe among them. The channel's gap, which the barrier for electrons subtracts, is unchecked, as are the density, the permittivity and the bonds.", "properties": {}}, "caveats": ["By our own rule, a cell is partly crystallised if its cations' strongest Bragg peak is over half a perfect crystal's. Glassy ones have 0.15 to 0.4 of it, and some lie between.", "The hybrid's gaps of these glasses can miss those of real films by about 2 eV either way. Silica's is 9.9 eV against a measured 8.9 (Afanas'ev and Stesmans, 2000)."], "quench_ps": 13.8, "partly_crystallised": false, "density_g_cm3": 8.446, "optical_permittivity_zz": 4.211, "gap_ev": {"r2scan": 4.407, "hse06": 5.514, "dielectric_dependent_pbe0": 6.166, "dielectric_dependent_pbe0_with_vibrations": 5.679}, "cations": {"Hf": {"anions_around": 6.478, "median_bond_angstrom": 2.12}, "Ta": {"anions_around": 5.8, "median_bond_angstrom": 1.954}}, "largest_force_left_ev_angstrom": 0.041, "structure_from_learned_potential": {"lattice_angstrom": [[11.206, 0.0, 0.0], [0.0, 11.206, 0.0], [0.0, 0.0, 11.206]], "sites_fractional": [["O", 0.7983, 0.7379, 0.9449], ["Hf", 0.77, 0.164, 0.1924], ["Hf", 0.5496, 0.3131, 0.0437], ["Hf", 0.7151, 0.383, 0.5525], ["O", 0.2085, 0.2535, 0.7931], ["O", 0.8391, 0.7904, 0.2374], ["O", 0.1707, 0.7359, 0.6285], ["Hf", 0.7323, 0.8517, 0.0854], ["Hf", 0.259, 0.3005, 0.9793], ["Ta", 0.2809, 0.7658, 0.2997], ["O", 0.4263, 0.3765, 0.7549], ["O", 0.4738, 0.4805, 0.2788], ["Hf", 0.8713, 0.0613, 0.582], ["Ta", 0.3316, 0.7223, 0.5902], ["O", 0.8053, 0.5268, 0.0838], ["O", 0.6937, 0.3377, 0.1485], ["O", 0.1095, 0.8395, 0.3064], ["O", 0.0847, 0.4923, 0.682], ["Hf", 0.5205, 0.2191, 0.7716], ["O", 0.6495, 0.2351, 0.8971], ["Ta", 0.4985, 0.0233, 0.0087], ["Hf", 0.7379, 0.9, 0.3766], ["O", 0.3084, 0.8317, 0.4502], ["O", 0.8449, 0.1851, 0.0191], ["O", 0.2709, 0.354, 0.5559], ["O", 0.6313, 0.6884, 0.1001], ["O", 0.3263, 0.5957, 0.0832], ["O", 0.7405, 0.557, 0.8036], ["O", 0.7844, 0.0577, 0.7511], ["Hf", 0.5453, 0.5167, 0.757], ["O", 0.5596, 0.3407, 0.4835], ["O", 0.579, 0.466, 0.9504], ["Ta", 0.2356, 0.9014, 0.9756], ["O", 0.4477, 0.7152, 0.2724], ["O", 0.3388, 0.0383, 0.0443], ["O", 0.6409, 0.3615, 0.7113], ["O", 0.1929, 0.9954, 0.8369], ["Hf", 0.821, 0.2107, 0.8437], ["O", 0.9749, 0.9375, 0.7233], ["O", 0.6579, 0.9196, 0.9275], ["O", 0.8389, 0.5194, 0.5908], ["O", 0.3639, 0.5883, 0.7072], ["Ta", 0.5664, 0.168, 0.4556], ["O", 0.7636, 0.2106, 0.5523], ["O", 0.1346, 0.1982, 0.0641], ["O", 0.3005, 0.8282, 0.1419], ["Hf", 0.0809, 0.2789, 0.2157], ["O", 0.0421, 0.9679, 0.5101], ["O", 0.4321, 0.8299, 0.6619], ["Hf", 0.7626, 0.6907, 0.5801], ["O", 0.9011, 0.3071, 0.2467], ["O", 0.7092, 0.4883, 0.3691], ["Ta", 0.259, 0.2231, 0.4575], ["O", 0.9418, 0.5252, 0.2905], ["O", 0.8649, 0.0379, 0.3927], ["O", 0.0533, 0.6713, 0.1229], ["O", 0.1327, 0.1491, 0.3512], ["O", 0.609, 0.5725, 0.5883], ["O", 0.7403, 0.9872, 0.2048], ["Hf", 0.309, 0.4754, 0.2235], ["O", 0.8121, 0.8823, 0.5493], ["O", 0.2316, 0.4561, 0.8962], ["O", 0.2264, 0.1188, 0.5878], ["O", 0.6681, 0.7334, 0.4243], ["O", 0.9961, 0.5621, 0.8973], ["Hf", 0.4532, 0.7286, 0.0796], ["Hf", 0.0335, 0.0009, 0.3368], ["Hf", 0.9945, 0.0681, 0.0203], ["Ta", 0.8041, 0.4493, 0.2355], ["O", 0.4109, 0.8487, 0.9407], ["O", 0.6075, 0.0, 0.4297], ["Hf", 0.545, 0.5918, 0.3943], ["O", 0.8866, 0.3628, 0.7824], ["O", 0.2164, 0.3449, 0.3234], ["Hf", 0.1419, 0.5929, 0.9989], ["O", 0.586, 0.1379, 0.0998], ["Hf", 0.0153, 0.8107, 0.594], ["O", 0.9659, 0.1049, 0.1966], ["O", 0.3919, 0.6122, 0.4789], ["O", 0.5462, 0.6743, 0.8789], ["Hf", 0.2548, 0.4379, 0.7156], ["O", 0.5268, 0.1375, 0.6176], ["O", 0.0, 0.1722, 0.6331], ["Hf", 0.8274, 0.8772, 0.815], ["O", 0.1093, 0.9424, 0.0734], ["O", 0.3799, 0.346, 0.109], ["O", 0.0006, 0.1451, 0.8586], ["O", 0.8771, 0.939, 0.9825], ["O", 0.2093, 0.6167, 0.308], ["O", 0.193, 0.7478, 0.9234], ["Ta", 0.1262, 0.1197, 0.7329], ["O", 0.5447, 0.8959, 0.118], ["O", 0.9056, 0.7129, 0.7109], ["O", 0.1516, 0.4193, 0.1137], ["Hf", 0.5377, 0.8489, 0.802], ["Ta", 0.9339, 0.5199, 0.7482], ["Hf", 0.985, 0.6969, 0.2808], ["O", 0.4971, 0.0344, 0.8322], ["O", 0.6788, 0.2045, 0.3338], ["O", 0.4028, 0.1706, 0.3962], ["O", 0.9364, 0.7137, 0.465], ["O", 0.4221, 0.2258, 0.932], ["O", 0.6872, 0.7968, 0.7177], ["Ta", 0.7062, 0.596, 0.9644]]}, "structure_after_r2scan": {"lattice_angstrom": [[11.043, -0.019, 0.063], [-0.019, 11.237, 0.131], [0.063, 0.131, 11.173]], "sites_fractional": [["O", 0.8025, 0.7395, 0.9382], ["Hf", 0.7724, 0.1616, 0.1914], ["Hf", 0.5501, 0.3105, 0.0413], ["Hf", 0.7151, 0.3848, 0.5474], ["O", 0.2114, 0.2474, 0.7892], ["O", 0.8567, 0.8, 0.239], ["O", 0.1667, 0.7405, 0.64], ["Hf", 0.7419, 0.8513, 0.0819], ["Hf", 0.2587, 0.3041, 0.9745], ["Ta", 0.2933, 0.751, 0.3224], ["O", 0.4245, 0.3751, 0.7578], ["O", 0.4638, 0.4803, 0.2907], ["Hf", 0.8802, 0.0689, 0.5678], ["Ta", 0.3281, 0.7308, 0.6003], ["O", 0.8099, 0.5253, 0.0793], ["O", 0.6943, 0.3366, 0.1442], ["O", 0.1186, 0.8227, 0.3242], ["O", 0.0847, 0.4937, 0.6721], ["Hf", 0.5159, 0.2167, 0.7707], ["O", 0.6448, 0.2315, 0.8945], ["Ta", 0.4982, 0.023, 0.0143], ["Hf", 0.7398, 0.9033, 0.3743], ["O", 0.3073, 0.8422, 0.4608], ["O", 0.8429, 0.1771, 0.0119], ["O", 0.2667, 0.3392, 0.5537], ["O", 0.639, 0.6866, 0.0999], ["O", 0.3265, 0.5942, 0.0837], ["O", 0.7363, 0.5675, 0.7947], ["O", 0.7919, 0.0608, 0.7421], ["Hf", 0.5449, 0.5148, 0.7574], ["O", 0.5563, 0.3367, 0.487], ["O", 0.5839, 0.4646, 0.9463], ["Ta", 0.2295, 0.901, 0.0115], ["O", 0.4625, 0.7151, 0.2719], ["O", 0.3397, 0.0341, 0.0657], ["O", 0.6422, 0.3617, 0.7098], ["O", 0.1638, 0.0075, 0.8855], ["Hf", 0.8174, 0.2126, 0.8369], ["O", 0.9922, 0.9495, 0.7138], ["O", 0.6648, 0.9231, 0.9254], ["O", 0.8361, 0.5236, 0.5888], ["O", 0.3646, 0.5842, 0.698], ["Ta", 0.5635, 0.1666, 0.4549], ["O", 0.7736, 0.2182, 0.5437], ["O", 0.1366, 0.1994, 0.0591], ["O", 0.3014, 0.8177, 0.1594], ["Hf", 0.0785, 0.2734, 0.2129], ["O", 0.0407, 0.9714, 0.4904], ["O", 0.4247, 0.8373, 0.6751], ["Hf", 0.7612, 0.6943, 0.5823], ["O", 0.8989, 0.3055, 0.2473], ["O", 0.7037, 0.4867, 0.3658], ["Ta", 0.25, 0.2085, 0.458], ["O", 0.9388, 0.5205, 0.2959], ["O", 0.865, 0.0439, 0.379], ["O", 0.0453, 0.6622, 0.1215], ["O", 0.1346, 0.1355, 0.3399], ["O", 0.6014, 0.5737, 0.5845], ["O", 0.7411, 0.9849, 0.1993], ["Hf", 0.303, 0.4691, 0.2241], ["O", 0.8185, 0.8886, 0.5483], ["O", 0.2264, 0.4576, 0.8879], ["O", 0.2307, 0.102, 0.5941], ["O", 0.6714, 0.7354, 0.424], ["O", 0.9962, 0.5688, 0.8905], ["Hf", 0.456, 0.7264, 0.081], ["Hf", 0.0354, 0.989, 0.3109], ["Hf", 0.0024, 0.0698, 0.0109], ["Ta", 0.8032, 0.4474, 0.2329], ["O", 0.405, 0.8524, 0.9498], ["O", 0.6068, 0.9994, 0.4299], ["Hf", 0.5437, 0.5935, 0.3959], ["O", 0.8857, 0.37, 0.7851], ["O", 0.209, 0.337, 0.3243], ["Hf", 0.1407, 0.593, 0.9973], ["O", 0.5865, 0.1366, 0.1017], ["Hf", 0.0167, 0.818, 0.5801], ["O", 0.9643, 0.1101, 0.1863], ["O", 0.3783, 0.6344, 0.4671], ["O", 0.5435, 0.6778, 0.8863], ["Hf", 0.2518, 0.4302, 0.7077], ["O", 0.5346, 0.1331, 0.6203], ["O", 0.0121, 0.1768, 0.6226], ["Hf", 0.8336, 0.8816, 0.8063], ["O", 0.1027, 0.947, 0.1176], ["O", 0.3801, 0.3488, 0.1059], ["O", 0.9957, 0.1576, 0.8499], ["O", 0.8903, 0.9354, 0.9731], ["O", 0.2053, 0.6079, 0.3106], ["O", 0.1872, 0.758, 0.9396], ["Ta", 0.122, 0.1109, 0.7354], ["O", 0.5506, 0.8917, 0.117], ["O", 0.9077, 0.7229, 0.7074], ["O", 0.1481, 0.4184, 0.1104], ["Hf", 0.5377, 0.8526, 0.8088], ["Ta", 0.9347, 0.5242, 0.7432], ["Hf", 0.9946, 0.689, 0.2854], ["O", 0.492, 0.0348, 0.8378], ["O", 0.6723, 0.2053, 0.3293], ["O", 0.3983, 0.1654, 0.3967], ["O", 0.9319, 0.7113, 0.4672], ["O", 0.4188, 0.2206, 0.9352], ["O", 0.6848, 0.8045, 0.716], ["Ta", 0.7095, 0.599, 0.9614]]}, "run_times": ["r²SCAN and HSE06 on the channel's crystal in our DFT code (8 atoms): 44 s on 16 vCPUs (Intel Xeon).", "melt, quench and vibrations of the glass with PET-MAD, 6 runs (104 atoms): 1,465 to 3,469 s each on 4 vCPUs (AMD EPYC, Intel Xeon).", "r²SCAN relaxation of the glass in our DFT code, 6 runs (104 atoms): 164 to 480 s each on 16 vCPUs (AMD EPYC).", "levels of the glass in our DFT code, once with HSE06 and twice with dielectric-dependent PBE0, 6 runs (104 atoms): 425 to 805 s each on 16 vCPUs (AMD EPYC, Intel Xeon).", "melt and quench of the insulator on the channel with PET-MAD, 10 runs (230 atoms): 439 to 1,492 s each on 16 vCPUs (AMD EPYC, Intel Xeon).", "r²SCAN relaxation of the stack in our DFT code, 10 runs (230 atoms): 470 to 697 s each on 16 vCPUs (AMD EPYC, Intel Xeon)."]}